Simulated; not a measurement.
{"property": "capture of carriers at a defect's level", "host": "monoclinic HfO₂", "formula": "HfO2", "space_group": "P2_1/c", "defect": "Sr on a site of Hf next to an interstitial Cu", "symbol": "Sr_Hf–Cu_i", "level": "(+1/0)", "series": ["Capture at the levels of Sr_Hf–Cu_i in monoclinic HfO₂", "Capture at the (+1/0) level of Sr_Hf in monoclinic HfO₂, alone and with a neighbouring defect", "Capture at the (+1/0) level of Cu_i in monoclinic HfO₂, alone and with a neighbouring defect"], "method": "Every value is calculated by DFT, and not measured, in our plane-wave PAW DFT code. Each is under its method's name: the screened hybrid HSE06; DD-r²SCAN, which is r²SCAN with a share of 1/ε∞ = 0.22 of unscreened exact exchange; the middle-range hybrid HISS; or plain r²SCAN, whose gap is too narrow. The cell has 144 sites, on r²SCAN's lattice, with one mean-value k-point and smooth cutoffs centred on 510 eV (HSE06 and HISS) and 540 eV (DD-r²SCAN and r²SCAN). Each charge's start came from a search of many sites, shapes and spins in r²SCAN and HSE06, on an earlier build. HSE06 relaxed those starts. To find two states that a downhill path joins, one charge's structure is then given the other charge and relaxed. Each method relaxed both states at those spins, and followed each along the line through the minima, with closed shells kept unpolarised. Lower electronic states were searched for at both minima's structures, and not at the other points. The points take a looser SCF tolerance than the default, which moved a test's energy by under 0.2 meV. Where the carrier leaves its orbital on the defect, the difference of the two curves is extended as a straight line. Levels have Kumagai and Oba's correction (Phys. Rev. B 89, 195205), and count from that method's own band edges. The ions beyond the cell are added, as a second vibration that a point charge displaces, to the relaxation energies, Huang–Rhys factors, light, barriers and cross-sections. Cross-sections follow Alkauskas, Yan and Van de Walle (Phys. Rev. B 90, 075202), on each method's anharmonic curves. All take HSE06's electron–phonon coupling with the bands within 26 meV of the edge, uncorrected for the cell's charge, and a point charge's Sommerfeld factor at HSE06's harmonic mean mass. That analysis is by our own code. There is no spin–orbit coupling, dispersion term, vibrational entropy or narrowing of the gap by vibrations.", "lab_check": {"result": "This kind missed most of the marks that were set before it was compared with measurements. Only its levels passed. The figures are HSE06's, mostly for Si, Ge and GaN, and no gate oxide or silicon nitride was checked.", "levels": "Passed in HSE06 and DD-r²SCAN, and missed in the other two. 55 of 57 were found, and missed by 0.13 eV on average (10% of the gap), and by up to 0.67. DD-r²SCAN's missed by 0.13, HISS's by 0.18 and r²SCAN's by 0.28. Differences within a host missed by 0.14 eV, which is 90% of their mean size, though those over 0.2 eV had the right sign in 93% of pairs. The only three in oxides (Ga₂O₃ and ZnO) were all about 0.4 eV too shallow (34 to 71% of their depth). HSE06's gaps of GaN and AlN are 8% too narrow, and the other hybrids' 5 to 16% too wide. Oxides' gaps may be further off.", "relaxation_energies": "Missed. 20 were too large by 0.17 eV on average (53% of the measured mean), as an offset and not a factor, and the other hybrids' were larger still. In GaN about 0.07 eV of that comes from how the measured ones are defined. Changes within a host were good to 28%, and those over 0.1 eV had the right sign in 96% of pairs. Ten phonon energies were 37% too low, largely as they leave out the ions beyond the cell.", "light": "Missed. All 16 energies were too low, by 0.45 eV on average (17%; DD-r²SCAN's missed by 12% and HISS's by 11%) and by up to 1.3 in ZnO, though changes over 0.2 eV within a host all had the right sign. Ten widths in GaN were within 11% on average, but their order was unreliable.", "cross_sections": "Missed badly. 30 of 44 got a value. The 16 that release under three times their relaxation energy were off by a median factor of 10, and by up to 10⁵. The other 14 were off by a median factor of about 6,000, and by up to 10¹⁰ or more, nearly all too low, as were all 7 at attractive centres.", "barriers": "Missed. The cross-sections' own had a value for only 11, which missed by 0.02 eV on average, or as much as their size. Of the 16 classical barriers on the curves, 8 were under 0.1 eV, and the rest were 0.12 to 2.3 eV. So a high barrier or a small cross-section here doesn't show that the real capture is slow."}, "known_error": "A random sample, of 69 levels of 25 defects, was repeated in HSE06 in a cell about twice as large, at one k-point. In gaps over 2 eV the levels moved by 0.3% of the gap on average, the relaxation energies by 1.5% of their mean and the barriers by 5% of theirs. In narrower gaps those were 1.3%, 7% and 27%, the last mostly in a few cases. Cross-sections typically moved under twofold, but at worst by over 10⁵ (in Ge). By the later, fuller set of those repeats, about one in nine distances between the minima, and one in seven Huang–Rhys factors, moved by 10% or more. Searching 26 crossings in all coordinates changed their barriers by about 20% of their mean, and lowered 5 by over 0.1 eV. In a small cell, VASP's HSE06 repeated 172 sums of the two relaxation energies to 0.3% of their mean in the wider gaps, and to 0.5% in the narrower. In one more it ended in another electronic state, and was 55% higher. A barrier that rests on an extended curve is rough. Searching 61 defects again, with three times the random moves, found a lower state at 7 of their 183 stable charges (4%).", "definitions": "Q is the mass-weighted distance along the straight line from the higher charge's minimum (x = 0) to the lower's (x = 1). A charge's relaxation energy is its energy at the other's structure above its own minimum. Its phonon energy is from the cell's curvature along Q about that minimum, and its Huang–Rhys factor counts the phonons in its relaxation. A barrier on the curves is the least classical energy at which the two states meet, with the carrier at its band's edge. Tunnelling or a crossing off the line can make a real activation energy far lower, and a repulsive centre's field adds to it. Marcus's is (released − λ)²/4λ, for the mean relaxation energy λ, where the two are within twofold. A capture is inverted if it releases more than the final charge's relaxation energy. Light's energies are vertical ones, between the level and that band's edge. They're given where they lie in the gap and both charges keep the carrier on the defect, and don't show that it glows. A width is at half height, for a Gaussian. It takes one vibration along the line for all those in the cell, and so is narrower than they would give wherever soft and stiff ones both take part. A cross-section is for direct capture by many phonons alone, into one final structure, and is the coefficient over √(3kT/m), with the density-of-states mass. It leaves out capture through excited or hydrogen-like states, other vibrations, Auger capture and light, so a real one can be far larger. The carrier is taken to be in its band, though many oxides trap holes by themselves. A host's atom between the sites, with an empty site beside it, has sometimes just swung aside by about 1 Å, with its bonds whole. A small v is a vacancy.", "notes_with_values_in_HSE06_unless_they_name_another_method": ["In this host HSE06 traps a hole with no defect, about 0.11 eV from its band's edge. So a defect binds one only by as much as its level is deeper than that."], "band_gap_eV": {"HSE06": 5.72, "DD-r²SCAN": 6.58, "HISS": 6.58, "r²SCAN": 4.59}, "level_above_valence_band_eV": {"HSE06": 1.13, "DD-r²SCAN": 1.44, "HISS": 1.43, "r²SCAN": 0.79}, "distance_between_the_minima_u½Å": {"HSE06": 2.17, "DD-r²SCAN": 2.18, "HISS": 2.19, "r²SCAN": 2.06}, "longest_move_of_an_atom_Å": {"HSE06": 0.13, "DD-r²SCAN": 0.13, "HISS": 0.13, "r²SCAN": 0.12}, "part_of_each_relaxation_energy_from_ions_beyond_the_cell_eV": 0.28, "states": [{"charge": 1, "net_spin_μB": 0, "structure_in_HSE06": "One Cu lies between the sites, with 4 O at 1.80 to 1.82 Å and 2 Hf at 2.58 to 2.59 Å. One Sr lies on a 7-fold site of Hf, with 7 O at 2.26 to 2.49 Å. Those two atoms are 3.09 Å apart.", "relaxation_energy_eV": {"HSE06": 1.02, "DD-r²SCAN": 1.07, "HISS": 1.15, "r²SCAN": 0.82}, "phonon_energy_meV": {"HSE06": 38, "DD-r²SCAN": 39, "HISS": 41, "r²SCAN": 35}, "Huang_Rhys_factor": {"HSE06": 23.0, "DD-r²SCAN": 23.0, "HISS": 25.0, "r²SCAN": 19.0}}, {"charge": 0, "net_spin_μB": 1, "structure_in_HSE06": "One Cu lies between the sites, with 4 O at 1.90 to 1.93 Å and 2 Hf at 2.55 Å. One Sr lies on a 7-fold site of Hf, with 7 O at 2.26 to 2.48 Å. Those two atoms are 3.04 Å apart.", "relaxation_energy_eV": {"HSE06": 1.14, "DD-r²SCAN": 1.18, "HISS": 1.26, "r²SCAN": 0.98}, "phonon_energy_meV": {"HSE06": 38, "DD-r²SCAN": 39, "HISS": 40, "r²SCAN": 36}, "Huang_Rhys_factor": {"HSE06": 26.0, "DD-r²SCAN": 27.0, "HISS": 28.0, "r²SCAN": 23.0}}], "electron_capture": {"reaction": "Sr_Hf–Cu_i(+1) + e⁻ → Sr_Hf–Cu_i(0)", "centre": "attractive", "energy_released_eV": {"HSE06": 4.59, "DD-r²SCAN": 5.14, "HISS": 5.15, "r²SCAN": 3.79}, "barrier_on_the_curves_eV": {"DD-r²SCAN": "over 2.5", "HISS": "over 2.5"}, "Marcus's_barrier_eV": {"HSE06": "over 2.5", "DD-r²SCAN": "over 2.5", "HISS": "over 2.5", "r²SCAN": 2.31}, "emitted_light_eV": {"HSE06": 3.45, "DD-r²SCAN": 3.96, "HISS": 3.89, "r²SCAN": 2.81}, "its_width_at_0_K_eV": {"HSE06": 0.57, "DD-r²SCAN": 0.59, "HISS": 0.61, "r²SCAN": 0.54}, "absorbed_light_that_frees_the_carrier_eV": {"HSE06": 5.62, "DD-r²SCAN": 6.21, "HISS": 6.3}, "doubts_on_the_cross_section": "In HSE06 the capture releases over three times its relaxation energy, where one vibration gives far too little, and other routes usually take over. An attractive centre often captures much faster through its hydrogen-like states.", "direct_multiphonon_cross_section_at_300_K_cm²": {"HSE06": "under 1e-24", "DD-r²SCAN": "under 1e-24", "HISS": "under 1e-24", "r²SCAN": "under 1e-24"}, "in_HSE06": {"coupling_eV_per_u½Å": 0.0029, "coupling_taken_at": "Sr_Hf–Cu_i(0)", "Sommerfeld_factor_at_300_K": 10.0}}, "hole_capture": {"reaction": "Sr_Hf–Cu_i(0) + h⁺ → Sr_Hf–Cu_i(+1)", "centre": "neutral", "energy_released_eV": {"HSE06": 1.13, "DD-r²SCAN": 1.44, "HISS": 1.43, "r²SCAN": 0.79}, "barrier_on_the_curves_eV": {"HSE06": 0.0, "DD-r²SCAN": 0.04, "HISS": 0.02, "r²SCAN": 0.0}, "Marcus's_barrier_eV": {"HSE06": 0.0, "DD-r²SCAN": 0.02, "HISS": 0.01, "r²SCAN": 0.0}, "emitted_light_eV": {"HSE06": 0.1, "DD-r²SCAN": 0.37, "HISS": 0.28}, "absorbed_light_that_frees_the_carrier_eV": {"HSE06": 2.27, "DD-r²SCAN": 2.62, "HISS": 2.69, "r²SCAN": 1.78}, "doubts_on_the_cross_section": "A value over 1.4e-14 cm² passes what s-wave scattering allows at 300 K, so it only shows that the capture is very fast.", "direct_multiphonon_cross_section_at_300_K_cm²": {"HSE06": 1.8e-14, "DD-r²SCAN": 8.1e-15, "HISS": 1.2e-14, "r²SCAN": 1.9e-14}, "its_range_among_the_hybrids_in_decades": 0.3, "in_HSE06": {"coupling_eV_per_u½Å": 0.032, "coupling_taken_at": "Sr_Hf–Cu_i(+1)", "Sommerfeld_factor_at_300_K": 1.0, "coefficient_at_300_K_cm³_per_s": 1.2e-07, "cross_section_cm²": {"150 K": 2.7e-14, "450 K": 1.4e-14}, "its_activation_energy_near_300_K_eV": -0.02}}, "agreement_between_methods": {"the_level_lies": {"in the gap's lower half": "HSE06, DD-r²SCAN, HISS and r²SCAN"}, "the_lower_barrier_on_the_curves_is": {"the hole's": "HSE06, DD-r²SCAN, HISS and r²SCAN"}, "the_electron's_capture_is": {"inverted": "HSE06, DD-r²SCAN, HISS and r²SCAN"}, "the_hole's_capture_is": {"inverted": "HSE06, DD-r²SCAN and HISS", "not inverted": "r²SCAN"}, "range_of_λ_among_the_hybrids_as_percent_of_its_mean": 11}, "atoms_in_HSE06": {"orbital_that_takes_the_carrier": "By Löwdin's projections at x = 0.5 and one k-point, which can make like atoms differ, it has 37% on Cu1 (mostly d), 14% on O1 (mostly p), 14% on O2 (mostly p), 13% on O3 (mostly p) and 13% on O4 (mostly p), and 1% on the half of the atoms that is furthest from the defect.", "bonds_and_near_distances_that_change_most_Å_from_+1_to_0": ["Hf3–O2 2.264 → 2.143", "O4–Cu1 1.820 → 1.929", "O3–Cu1 1.813 → 1.921", "O1–Cu1 1.798 → 1.900", "O2–Cu1 1.808 → 1.901", "Hf4–O4 2.299 → 2.208"], "columns": "atom | place at x = 0, in Å from the defect's middle | move to x = 1, in Å | moments at x = 0 and 1, in μB | Bader charges likewise", "nearest_atoms": ["Cu1 | -0.64 1.29 -0.57 | 0.01 -0.03 0.01 | 0.00 0.64 | 1.23 1.09", "Sr1 | 0.64 -1.29 0.57 | 0.00 0.02 0.00 | 0.00 0.00 | 1.59 1.59", "O1 | -0.24 -0.24 -1.42 | 0.04 -0.10 -0.08 | 0.00 0.08 | -1.20 -1.31", "O2 | -0.69 0.59 1.09 | 0.01 -0.02 0.11 | 0.00 0.08 | -1.20 -1.31", "O3 | -1.10 2.86 0.21 | -0.04 0.07 0.04 | 0.00 0.09 | -1.22 -1.32", "O4 | -0.62 2.06 -2.22 | -0.01 0.02 -0.09 | 0.00 0.08 | -1.23 -1.33", "O5 | -1.35 -2.28 0.15 | 0.01 0.00 0.00 | 0.00 0.00 | -1.34 -1.35", "O6 | 1.41 -2.79 2.11 | 0.00 0.00 0.00 | 0.00 0.00 | -1.39 -1.39", "O7 | 1.87 -2.85 -0.74 | 0.00 0.00 0.00 | 0.00 0.00 | -1.39 -1.39", "O8 | 1.79 0.00 2.26 | 0.02 -0.01 0.01 | 0.00 0.00 | -1.40 -1.41", "O9 | 2.35 0.04 -0.63 | 0.00 0.01 0.00 | 0.00 0.00 | -1.40 -1.40", "Hf1 | -2.58 1.45 1.12 | 0.06 0.01 0.01 | 0.00 0.00 | 2.71 2.71", "Hf2 | 1.33 0.98 -2.23 | -0.05 -0.01 -0.01 | 0.00 0.00 | 2.71 2.71", "O10 | 1.68 2.48 -0.70 | -0.02 0.00 0.00 | 0.00 0.00 | -1.41 -1.41", "Hf3 | 0.19 1.07 3.12 | -0.02 -0.02 -0.01 | 0.00 0.01 | 2.78 2.78", "Hf4 | -1.42 1.37 -4.26 | 0.01 0.03 0.01 | 0.00 0.00 | 2.78 2.78"]}, "curves_in_HSE06": {"columns": "x | Q in u½Å | the cell's energy in eV above its own minimum, of Sr_Hf–Cu_i(+1) | of Sr_Hf–Cu_i(0). Brackets mark a point that the curve leaves out, as one charge's electrons are changing their state there or before it, and a dash one that wasn't obtained.", "points": ["-1.63 | -3.53 | 2.623 | 6.614", "-1.22 | -2.66 | 1.419 | 4.609", "-0.83 | -1.79 | 0.617 | 3.017", "-0.42 | -0.91 | 0.152 | 1.772", "0.00 | 0.00 | 0.000 | 0.856", "0.25 | 0.54 | 0.050 | 0.474", "0.50 | 1.09 | 0.196 | 0.208", "0.75 | 1.63 | 0.429 | 0.051", "1.00 | 2.17 | 0.741 | 0.000", "1.41 | 3.07 | 1.399 | 0.135", "1.87 | 4.07 | 2.271 | 0.593", "2.35 | 5.10 | (3.234) | 1.394", "2.86 | 6.20 | (4.302) | 2.594"]}, "host_crystal": {"primitive_cell_Å": ["5.1136 0.0000 -0.0068", "0.0000 5.1816 0.0000", "-0.8647 0.0000 5.2237"], "supercell_matrix": [[-1, 2, -1], [1, 2, 1], [2, -1, -1]], "nearest_image_Å": 12.4, "means_over_directions_in_r²SCAN": {"optical_permittivity": 4.55, "static_permittivity": 17.6, "mean_longitudinal_optical_phonon_meV": 83}, "masses_of_one_band_and_valley_in_HSE06": {"electron": {"density_of_states": 1.6, "harmonic_mean": 1.3}, "hole": {"density_of_states": 3.1, "harmonic_mean": 2.7}}}, "run_times": ["HSE06 relaxation and search for lower electronic states in our DFT code, 3 runs (145 atoms): 35 to 36 s each on one H100.", "HSE06 in our DFT code: both charges' relaxations, the points of both curves, and the searches for lower electronic states (145 atoms): 262 s on one H100.", "HSE06 relaxation of the perfect supercell, and band edges in the primitive cell, in our DFT code (144 atoms): 19 s on one H200.", "HSE06 electron–phonon couplings with the band edges in our DFT code (145 atoms): 156 s on one H100.", "DD-r²SCAN in our DFT code: both charges' relaxations, the points of both curves, and the searches for lower electronic states (145 atoms): 348 s on one H100.", "DD-r²SCAN relaxation of the perfect supercell, and band edges in the primitive cell, in our DFT code (144 atoms): 17 s on one H200.", "HISS in our DFT code: both charges' relaxations, the points of both curves, and the searches for lower electronic states (145 atoms): 311 s on one H100.", "HISS relaxation of the perfect supercell, and band edges in the primitive cell, in our DFT code (144 atoms): 49 s on one H200.", "r²SCAN in our DFT code: both charges' relaxations, the points of both curves, and the searches for lower electronic states (145 atoms): 1,789 s on 32 vCPUs (AMD EPYC 9755).", "r²SCAN relaxation of the perfect supercell, and band edges in the primitive cell, in our DFT code (144 atoms): 20 s on 32 vCPUs (AMD EPYC)."]}